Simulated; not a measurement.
{"formula": "Tl3Pm2YSe6", "space_group": "C2/m", "property": "relaxed structure and formation energy", "method": {"name": "r²SCAN+rVV10", "program": "our DFT code"}, "notes": ["A learned potential took the relaxation's first steps, and DFT finished it. No distortion of lower symmetry was looked for, except any that an order of spins or orbitals brings, so the crystal may be unstable against one.", "The values with spin–orbit coupling rest on a further run, with no atom moved. All the others leave it out. In our tests on six compounds, our DFT code and VASP differed by 0.01 eV per atom on average in the coupling's effect on the formation energy.", "The hull is built from a list of measured and predicted phases of these elements, in the same method. Most of those were relaxed by a learned potential and then loosely by DFT, which in a few left the potential's cell as it was.", "The density takes Pm's mass number as 145.", "A label such as Tl1 counts that element's sites, in the structure's order.", "Our list of phases has no other structure of this formula, so none was compared.", "Pm is calculated as trivalent, with its 4f electrons held in the core, so their moment and levels are left out. Its PAW file is pslibrary's, regenerated with an added f projector that was set by agreement with VASP.", "Holding 4f in the core leaves false steps in formation energy from one lanthanide to the next. The energy above the hull mostly cancels these steps. A frozen 4f shell overstates the lanthanides' contraction. In our r²SCAN tests against measured cells, insulators' volumes were typically 2% too large with Pr or Nd and 1 to 2% too small with Dy to Tm, against 0.5% too large with Y, La or Lu.", "Promethium has no stable isotope, so this crystal is radioactive.", "The gap in r²SCAN+rVV10 is typically 20 to 30% too narrow, by our tests.", "Its values with spin–orbit coupling are our DFT code's without it, plus the changes that VASP finds in r²SCAN, since our DFT code can't add it with our PAW files that hold 4f electrons in the core."], "structure": {"cell": {"a": 7.295, "b": 12.632, "c": 8.054, "beta": 107.57}, "sites": [["Tl", "2a", 0, 0, 0], ["Tl", "4g", 0, 0.3318, 0], ["Pm", "4h", 0, 0.1665, 0.5], ["Y", "2d", 0, 0.5, 0.5], ["Se", "4i", 0.2434, 0, 0.7114], ["Se", "8j", 0.2332, 0.3365, 0.7094]], "relaxed_in": "r²SCAN+rVV10", "before_relaxation": {"source": "a calculated one from the Alexandria database", "space_group": "C2/m", "cell": {"a": 7.38, "b": 12.779, "c": 8.145, "beta": 107.58}, "sites": [["Tl", "2a", 0, 0, 0], ["Tl", "4g", 0, 0.3321, 0], ["Pm", "4h", 0, 0.1666, 0.5], ["Y", "2d", 0, 0.5, 0.5], ["Se", "4i", 0.2423, 0, 0.7089], ["Se", "8j", 0.2328, 0.3364, 0.7074]]}}, "values": {"formation_energy_eV_per_atom": -1.596, "energy_above_hull_meV_per_atom": 2, "band_gap_eV": 1.37, "gap_is_direct": false, "least_direct_gap_eV": 2.01, "density_g_per_cm3": 6.88, "volume_Å3_per_atom": 29.48, "magnetic_order_without_4f_moments": "none", "formation_energy_with_spin_orbit_eV_per_atom": -1.564, "band_gap_with_spin_orbit_eV": 1.34, "least_direct_gap_with_spin_orbit_eV": 1.81, "dimensions_of_bonding": 3, "is_polar": false, "nearest_neighbours_Å": {"Y–Se": 2.88, "Pm–Se": 2.94, "Tl–Se": 3.28}, "neighbours": {"Tl1": "6 Se (4 at 3.28 and 2 at 3.32 Å) [TlSe₆ octahedron, angles 78 to 102°]", "Tl2": "6 Se (2 at 3.28, 2 at 3.29 and 2 at 3.32 Å) [TlSe₆ octahedron, angles 78 to 101°]", "Pm": "6 Se at 2.94 Å [PmSe₆ octahedron, angles 86 to 93°]", "Y": "6 Se (4 at 2.88 and 2 at 2.89 Å) [YSe₆ octahedron]", "Se1": "1 Y at 2.89 Å, 2 Pm at 2.94 Å and 3 Tl (2 at 3.29 and 1 at 3.32 Å)", "Se2": "1 Y at 2.88 Å, 2 Pm at 2.94 Å and 3 Tl (2 at 3.28 and 1 at 3.32 Å)"}, "lowest_mixture_of_other_formulas": [{"formula": "TlPmSe2", "space_group": "R-3m", "share_of_atoms": 0.667, "formation_energy_eV_per_atom": -1.593, "structure_is_by_analogy": true}, {"formula": "TlYSe2", "space_group": "R-3m", "share_of_atoms": 0.333, "formation_energy_eV_per_atom": -1.608, "structure_is_from": "the Materials Project"}], "energy_above_that_mixture_meV_per_atom": 2}, "notes_on_the_results": {"notes": ["Through its 6 Se, each Tl shares edges with 6 Tl, 4 Pm and 2 Y, and corners with 4 Pm and 2 Y. Through its 6 Se, Pm shares edges with 6 Tl, 3 Pm and 3 Y, and corners with 6 Tl. Through its 6 Se, Y shares edges with 6 Tl and 6 Pm, and corners with 6 Tl.", "The formation energy is relative to hcp Tl, double hcp Pm, hcp Y (ferromagnetic in r²SCAN+rVV10, unlike the real metal; the moments lower that metal by about 40 meV per Y atom) and trigonal Se.", "No moments survive from a start with parallel spins.", "The band gap is indirect, from the zone-boundary point k = (0, 0, 0.5) to the zone-boundary point k = (0.5, 0.5, −0.5). The least direct gap lies at a point near k = (0, 0.11, 0.5). Here k is in the reciprocal axes of the conventional cell.", "In VASP's r²SCAN, the gap with spin–orbit coupling is 1.40 eV, against 1.43 eV without it."], "on_the_method": {"known_error": "On compounds with a large volume per atom in our tests, it missed measured formation enthalpies by 0.06 eV per atom and volumes by 1.7% on average. Its competing phases and elements may have used any of our builds. Put on one zero, their energies agreed within 0.13 meV per atom in nine of ten, but about one magnetic run in fifty ended in another state."}}, "run_times": {"relaxation_and_ground_state": ["The learned potential PET-OMat, first guess at the structure, which DFT may not use (12 atoms): 14 s on 4 vCPUs (Intel Xeon).", "Our DFT code, r²SCAN+rVV10 single point (12 atoms, 24 k-points, spin-polarised): 24 s on 4 vCPUs (Intel Xeon).", "Our DFT code, r²SCAN+rVV10 relaxation, 2 runs (12 atoms): 12 s (24 k-points, 5 steps) and 19 s (108 k-points, 3 steps) on 16 vCPUs (Intel Xeon).", "Our DFT code, r²SCAN+rVV10 single point with band energies, 3 runs (12 atoms, 24 k-points): from 8 s (bands at 34 k-points) to 11 s (bands at 46 k-points) on 16 vCPUs (Intel Xeon), summing to 29 s."]}}